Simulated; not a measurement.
{"formula": "Ir2PdGa3", "space_group": "P4/mmm", "property": "Mössbauer parameters", "of": {"nucleus": "193Ir"}, "method": {"name": "r²SCAN", "program": "dft", "known_error": "These runs use's own PAW data, which differ from the ground state's."}, "notes": ["Spin–orbit coupling is left out, which can move the gradients at and beside Ir. In our tests it moved some heavy elements' by next to nothing, and Bi's in Bi₂Se₃ by over half."], "values": {"sites": {"Ir": {"isomer_shift_mm_per_s": -0.91, "quadrupole_splitting_mm_per_s": 2.0, "Vzz_1e21_V_per_m2": 12.9, "asymmetry": 0, "Vzz_axis": "along c"}}}, "structure": {"cell": {"a": 2.914, "c": 9.978}, "sites": [["Ir", "2g", 0, 0, 0.3354], ["Pd", "1a", 0, 0, 0], ["Ga", "1d", 0.5, 0.5, 0.5], ["Ga", "2h", 0.5, 0.5, 0.1741]], "relaxed_in": "r²SCAN", "starting_structure": "a calculated one from the Alexandria database"}, "ground_state": {"method": "r²SCAN", "program": "dft", "energy_above_hull_meV_per_atom": 31, "magnetic_order": "none"}, "notes_on_the_results": {"notes": ["The parameters are for atoms at rest. Velocities are for the γ ray of 73 keV. The splitting has the sign of eQVzz, for the ground level's tabulated quadrupole moment Q of +751 mb (Stone, IAEA, INDC(NDS)-0833, 2021).", "By Löwdin's projections in the DFT code, Ir's d orbitals hold 8.14 electrons, and dxy + dx²−y² − (dxz + dyz)/2 − dz² is −0.10, with z along the axis of Vzz. These counts move charge from anions to cations, so they compare only between sites with like neighbours, and to about 0.03 electron. A positive imbalance makes Vzz more positive, but uneven p orbitals, which aren't counted, often outweigh it.", "The isomer shift is against Ir metal, from the density at the nucleus by a straight line that is fitted to the measured shifts of 7 sites. So few sites make the known error itself unsure, and five of them are complex ions, which we calculated in salts of our own choice."]}, "run_times": {"this_property": ["r²SCAN single point with electric field gradients (6 atoms, 4,704 k-points): 81 s on 4 vCPUs (Intel Xeon).", "r²SCAN single point with electric field gradients on a coarser k-mesh as a check (6 atoms, 2,312 k-points): 15 s on 4 vCPUs (Intel Xeon).", "r²SCAN single point (6 atoms, 1,014 k-points): 15 s on 4 vCPUs (AMD EPYC).", "Together these used 7.4 vCPU-minutes."]}}